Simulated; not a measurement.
{"formula": "K2Zn2MnTe4", "space_group": "C2/m", "property": "band gap", "method": {"name": "HSE06, without phonons or spin–orbit coupling, but for the values that name the coupling", "program": "dft", "known_error": "In our tests on eight chalcogenides of divalent manganese, HSE06 missed the measured gap by 0.3 eV on average, and was about 1 eV too narrow in the one oxide."}, "notes": ["Whether the gap is direct is judged in the zone of the magnetic cell, which is twice as large as the crystal's primitive cell and folds its bands.", "That is with the moments along c, and is only an estimate, since a magnet's band edges may be other states in the two methods.", "The remaining notes are on the crystal's structure and ground state.", "r²SCAN+rVV10 can choose the wrong magnetic order, or give one to a crystal that really has none."], "structure": {"cell": {"a": 16.389, "b": 4.236, "c": 8.183, "beta": 108.98}, "sites": [["K", "4i", 0.1242, 0, 0.5513], ["Zn", "4i", 0.3276, 0, 0.0214], ["Mn", "2a", 0, 0, 0], ["Te", "4i", 0.2066, 0, 0.1898], ["Te", "4i", 0.4851, 0, 0.2292]], "relaxed_in": "r²SCAN+rVV10", "starting_structure": "a calculated one from the Alexandria database"}, "values": {"band_gap_eV": 1.62, "gap_type": "direct", "least_direct_gap_eV": 1.62, "band_gap_with_spin_orbit_eV": 1.62}, "ground_state": {"method": "r²SCAN+rVV10", "program": "dft", "energy_above_hull_meV_per_atom": 41, "band_gap_eV": 1.01, "band_gap_with_spin_orbit_eV": 1.01, "magnetic_order": "antiferromagnetic"}, "notes_on_the_results": {"notes": ["Spin–orbit coupling doesn't change the gap in r²SCAN+rVV10 on this structure, and so is taken not to change HSE06's."]}, "run_times": {"this_property": ["HSE06 single point with band energies (18 atoms, 24 k-points, bands at 7 k-points, spin-polarised): 37 s on 32 vCPUs (AMD EPYC)."]}}